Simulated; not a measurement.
{"formula": "SrFe2Sn2", "space_group": "Pmmn", "property": "Mössbauer parameters", "of": {"nucleus": "119Sn"}, "method": {"name": "r²SCAN", "program": "dft", "known_error": "In our tests its isomer shifts missed 27 measured ones by 0.12 mm/s on average, and its splittings were typically a quarter off, and too large for tin(II)."}, "notes": ["The parameters are for atoms at rest. Velocities are for the γ ray of 23.87 keV. The splitting has the sign of eQVzz, for the excited level's tabulated quadrupole moment Q of −132 mb (Stone, IAEA, INDC(NDS)-0833, 2021).", "The hyperfine field rests on the calculated magnetic order, leaves out its orbital and dipolar parts, and isn't given as a value. At Sb in Pd₂MnSb it was 15% too large (Phys. Rev. C 13, OSTI 7362589).", "The isomer shift is against CaSnO₃ or SnO₂, from the density at the nucleus by a straight line that is fitted to the measured shifts of 27 sites. How well it ranks similar crystals hasn't been tested.", "Spin–orbit coupling is left out, which can move the gradients at and beside Sn. In our tests it moved some heavy elements' by next to nothing, and Bi's in Bi₂Se₃ by over half.", "The gradients are those of the magnetic state, whose order, uneven filling of the orbitals or slight distortion can give a site a gradient or an asymmetry that the structure's symmetry forbids.", "The remaining notes are on the crystal's structure and ground state.", "r²SCAN puts the magnetic metals Cr, Fe and Co too low in energy beside many of their compounds, so one that has been made can seem unstable, most of all where that element is among its competing phases.", "r²SCAN can give a metal moments that are too large, or that the real one lacks, and can choose the wrong order."], "structure": {"origin_choice": 2, "cell": {"a": 4.309, "b": 11.799, "c": 4.533}, "sites": [["Sr", "2a", 0.25, 0.25, 0.2048], ["Fe", "4e", 0.25, 0.0018, 0.823], ["Sn", "4e", 0.25, 0.6206, 0.3161]], "relaxed_in": "r²SCAN", "starting_structure": "a guess, made by putting other elements into a known structure and scaling its cell"}, "values": {"sites": {"Sn": {"isomer_shift_mm_per_s": 1.85, "quadrupole_splitting_mm_per_s": -1.29, "Vzz_1e21_V_per_m2": 15.6, "asymmetry": 0.04, "Vzz_axis": "at 62° to its shortest bond (to Fe)", "contact_hyperfine_field_T": null}}}, "ground_state": {"method": "r²SCAN", "program": "dft", "energy_above_hull_meV_per_atom": 254, "magnetic_order": "antiferromagnetic"}, "notes_on_the_results": {"notes": ["At Sn the calculation gives a contact hyperfine field of size 7.6 T.", "By Löwdin's projections, Sn's valence shell holds 1.42 s and 3.23 p electrons, of which the p orbital along the axis of Vzz holds 0.94 electrons, and the two across it 1.14 each on average. These counts move charge from anions to cations, so they compare only between sites with like neighbours, and to about 0.03 electron. In our tests such counts followed large changes of a gradient, but not always those of about 10%. In a few test crystals an s electron was worth about +3.6 mm/s of shift, and a p electron −0.4.", "The remaining notes are on the crystal's structure and ground state.", "The crystal's relaxation began in space group I4/mmm with 5 atoms in the primitive cell, and didn't keep that symmetry."]}, "run_times": {"this_property": ["r²SCAN single point with electric field gradients, 2 runs (20 atoms, spin-polarised): 57 s (192 k-points) and 92 s (400 k-points) on 16 vCPUs (AMD EPYC).", "r²SCAN single point (20 atoms, 192 k-points, spin-polarised): 66 s on 16 vCPUs (AMD EPYC).", "Together these used 57 vCPU-minutes."]}}